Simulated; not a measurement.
{"formula": "SnGe2Te4", "space_group": "C2/m", "property": "band gap", "method": {"name": "HSE06, without phonons or spin–orbit coupling, but for the values that name the coupling", "program": "dft", "known_error": "In our tests HSE06 closed several narrow gaps, of up to 0.3 eV, and an optical one of 0.75 eV. A zero can also be false where the real crystal has a lower symmetry."}, "notes": ["The calculation keeps the crystal's symmetry, so it could miss a gap that needs orbitals or charges to order, or atoms to pair."], "structure": {"cell": {"a": 15.863, "b": 4.075, "c": 7.156, "beta": 116.18}, "sites": [["Sn", "2a", 0, 0, 0], ["Ge", "4i", 0.253, 0, 0.2823], ["Te", "4i", 0.1279, 0, 0.4687], ["Te", "4i", 0.3696, 0, 0.0403]], "relaxed_in": "r²SCAN+rVV10", "starting_structure": "a calculated one from the Alexandria database"}, "values": {"band_gap_eV": 0.0, "band_gap_with_spin_orbit_eV": 0.0}, "ground_state": {"method": "r²SCAN+rVV10", "program": "dft", "energy_above_hull_meV_per_atom": 65, "band_gap_eV": 0.0, "band_gap_with_spin_orbit_eV": 0.0, "magnetic_order": "none"}, "notes_on_the_results": {"notes": ["When HSE06 is made self-consistent with spin–orbit coupling, there is still no gap."]}, "run_times": {"this_property": ["HSE06 single point with band energies (7 atoms, 80 k-points, bands at 7 k-points): 44 s on 16 vCPUs (Intel Xeon).", "r²SCAN+SOC single point with band energies (7 atoms, 135 k-points, with a search for the band edges over many further k-points): 44 s on 16 vCPUs (Intel Xeon).", "HSE06+SOC single point with band energies (7 atoms, 80 k-points, bands at 2 k-points): 3.0 min on 32 vCPUs (Intel Xeon).", "r²SCAN single point (7 atoms, 48 k-points): 6 s on 4 vCPUs (Intel Xeon).", "r²SCAN single point (7 atoms, 432 k-points): 9 s on 16 vCPUs (Intel Xeon).", "r²SCAN single point with band energies (7 atoms, 240 k-points, bands at 282 k-points): 22 s on 16 vCPUs (Intel Xeon).", "Together these used 2.2 vCPU-hours."]}}